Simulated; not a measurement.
{"formula": "Co2Rh3Ir4", "space_group": "C2/m", "property": "Bader charges", "method": {"name": "r²SCAN, with Bader's analysis of the density", "program": "our DFT code", "known_error": "In our tests on over 100 crystals, our DFT code's and VASP's mean charges of an element differed by 0.01 e in the median, and by about 0.3 e at most, in perchlorates, where our DFT code's match a calculation with all the electrons."}, "notes": ["Sites are numbered by element in the order of the structure's list, and are given only where an element's atoms differ by 0.05 e or more.", "A Bader charge is not an oxidation state: in a salt it's usually smaller, and in an alloy it also counts how the atoms share the space.", "Our own script averages the atoms' charges, and gives any maximum of the density on a bond between two like atoms of a non-metal or metalloid to those atoms.", "Electrons between the atoms, as in an electride, count as an atom's unless the density has a maximum there.", "The values leave out spin–orbit coupling.", "The remaining notes are on the crystal's structure and ground state.", "r²SCAN puts the magnetic metals Cr, Fe and Co too low in energy beside many of their compounds, so one that has been made can seem unstable, most of all where that element is among its competing phases.", "r²SCAN can give a metal moments that are too large, or that the real one lacks, and can choose the wrong order."], "values": {"mean_charges_e": {"Co": 0.45, "Rh": -0.06, "Ir": -0.18}, "charges_of_unlike_sites_e": {"Rh1": -0.02, "Rh2": -0.08, "Ir1": -0.21, "Ir2": -0.16}, "mean_basin_volumes_Å3": {"Co": 10.4, "Rh": 13.7, "Ir": 15.0}}, "structure": {"cell": {"a": 13.971, "b": 2.681, "c": 7.187, "beta": 115.36}, "sites": [["Co", "4i", 0.3297, 0, 0.9985], ["Rh", "2a", 0, 0, 0], ["Rh", "4i", 0.151, 0, 0.6812], ["Ir", "4i", 0.1836, 0, 0.3309], ["Ir", "4i", 0.4808, 0, 0.6672]], "relaxed_in": "r²SCAN", "starting_structure": "a calculated one from the Alexandria database"}, "ground_state": {"method": "r²SCAN", "program": "our DFT code", "energy_above_hull_meV_per_atom": 59, "magnetic_order": "antiferromagnetic"}, "run_times": {"this_property": ["Our DFT code, r²SCAN single point with Bader charges (18 atoms, 432 k-points, spin-polarised): 55 s on 16 vCPUs (AMD EPYC)."]}}